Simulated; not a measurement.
{"title": "Further dissociation, on bare monoclinic HfO₂(-111): first HfCl₄ dissociates at its bond to Cl; and in this step the fragment gives Cl to the face", "sort": "further dissociation", "process": "Steps of this sort occur in chemical vapour and atomic layer deposition. These molecules and this surface are one of many combinations that were calculated for comparison, and need not be a working process.", "equation": "HfCl₃* → HfCl₂* + Cl*", "notation": "A star marks what is bound to the surface.", "surface": "bare monoclinic HfO₂(-111), carrying the product of HfCl₄ → HfCl₃* + Cl*. As first prepared, its Hf atom was bonded to two O of the face's own", "molecules": ["HfCl₄, hafnium tetrachloride"], "series": [{"series": "on several surfaces: first HfCl₄ dissociates at its bond to Cl; and in this step the fragment gives Cl to the face", "what_changes": "the surface", "here": "bare monoclinic HfO₂(-111)"}, {"series": "on bare monoclinic HfO₂(-111): first MCl₄ dissociates at its bond to Cl; and in this step the fragment gives Cl to the face", "what_changes": "the central atom M", "here": "Hf"}, {"series": "on bare monoclinic HfO₂(-111): first HfL₄ dissociates at its bond to L; and in this step the fragment gives L to the face", "what_changes": "the ligand L", "here": "Cl"}, {"series": "on bare monoclinic HfO₂(-111): HfCl₄ loses one Cl after another, the first as it arrives from the gas", "what_changes": "the number of ligands already lost", "here": 1}], "method": {"slab": "The slab was cut from the bulk crystal, with 3 trilayers, of which the lowest is held. Its back is bare and relaxed. The cell has r²SCAN+rVV10's own lattice constants. For this record DFT relaxed all but the 36 held atoms of the slab's 113 (Hf₃₇O₇₂Cl₄), in a periodic cell of 11.87 by 12.09 Å at 114° (1.31 nm²) that is 25 Å high.", "dft": "Plane-wave PAW DFT in our DFT code, with a cutoff of 540 eV (around which the plane waves fade out), the Γ point alone, Gaussian smearing of 0.01 eV and a dipole correction. Structures were converged on r²SCAN+rVV10's own forces, to 0.03 eV/Å unless a doubt says otherwise, by our optimiser, in which a learned potential only chooses the next point. Each energy is then a single point with a search for lower electronic states, magnetic ones included. The values in HSE06-D3(BJ), rev-vdW-DF2, RPBE and ωB97M-V are such single points on r²SCAN+rVV10's structures, and not those methods' own minima or saddles. RPBE has no dispersion term, so can put a state that dispersion binds, as it does a large adsorbed molecule, far too high.", "search": "Paths were searched with the potential PET-MAD (PET-MAD-S 1.6, learned from r²SCAN without spin), with D3(BJ) added. From 14 choices of reacting atoms it relaxed 219 poses with the bonds half made, tried to climb from 33 of them to saddles, and drove the bonds from 20 other starts, and found 34 paths, repeats included. The choices were of these sorts: towards a Hf atom bonded to six O, with the Hf brought to an O atom bonded to three Hf; towards a Hf atom bonded to one Cl and six O, with the Hf brought to an O atom bonded to three Hf. A second learned potential made 160 further searches for saddles. 9 of the lowest paths were then tried in DFT. The record gives one that runs downhill from the gas if there is one, and otherwise the lowest, preferring those without side reactions. Each saddle has a negative curvature in DFT, and was followed down on both sides. A lower path, or another reaction altogether, may exist. For the starting surface, DFT also began from a like step's form, with this step's elements put in and relaxed on a learned potential.", "zero_point_terms": "They are harmonic, from the vibrations of 17 atoms at and around the reacting bonds, with all the others held. Each is for r²SCAN+rVV10's own states, and needn't suit a method whose value is between others.", "warnings": "The optimiser's points go through the program's interface for dynamics, which can warn of a trajectory's energy whenever the search jumps to an unrelated structure. A real change of electronic state at a given structure shows against its single point, and is then listed as a doubt."}, "known_errors": ["This sort of step hasn't been checked against measurements. Where 17 of our saddles' energies from the gas were set against experiments, mostly for small molecules on silicon and metals, r²SCAN+rVV10 was off by 0.38 eV on average (70% of their mean size), and too low in 16. On the same structures the error was 0.30 eV (55%) in rev-vdW-DF2, 0.28 eV (51%) in RPBE.", "In 97 random steps of this kind, searched with one potential, a second search with twice the tries found a path more than 0.1 eV lower, or one with no barrier, in 16, where barriers averaged 0.9 eV. Three slower ones hadn't ended, and neither search can find a mechanism that wasn't among its routes.", "On our structures, mostly of non-metals, VASP's single points repeated 133 of r²SCAN+rVV10's barriers to 0.008 eV on average (1% of their mean size), and 159 reaction energies to 0.012 eV (1%). A finer k-mesh moved such values by under 0.01 eV on average (under 1%), and by 0.17 eV at most.", "Energies are electronic ones, extrapolated to no smearing, with no zero-point, thermal or entropy terms and no spin–orbit coupling. They hold for this slab and coverage, and the slab's size wasn't varied for this case."], "doubts": ["Some of these results are doubtful; see the notes after them."], "reacting_bonds": {"site_and_mechanism": "towards a Hf atom bonded to six O, with the Hf brought to an O atom bonded to three Hf", "bonds_to_form": ["Cl112–Hf98"], "bonds_to_break": ["Hf109–Cl112"], "pairs_that_the_search_drew_together": ["Hf109–O94"]}, "outcome": "One saddle was found on the path.", "values": [{"quantity": "barrier", "definition": "The energy of the saddle less that of the surface before the step. The path itself starts 0.23 eV above the latter, and no barrier between those two was calculated.", "eV": {"r²SCAN+rVV10": 0.79, "HSE06-D3(BJ)": 0.81, "rev-vdW-DF2": 0.78, "RPBE": 0.84, "ωB97M-V": 0.81}, "agreement": "The slab's 4 methods with dispersion span 0.03 eV, or 4% of r²SCAN+rVV10's value.", "zero_point_term_to_add_eV": {"r²SCAN+rVV10": -0.01}}, {"quantity": "reverse barrier", "definition": "The energy of the saddle less that of the path's end.", "eV": {"r²SCAN+rVV10": 0.11, "HSE06-D3(BJ)": 0.12, "rev-vdW-DF2": 0.08, "RPBE": 0.01, "ωB97M-V": 0.11}, "agreement": "The slab's 4 methods with dispersion span 0.04 eV, or 36% of r²SCAN+rVV10's value.", "zero_point_term_to_add_eV": {"r²SCAN+rVV10": -0.01}}, {"quantity": "reaction energy", "definition": "The energy of the path's end less that of the surface before the step. It's negative where the step releases energy. The product is the minimum in which this path ends, and may not be the lowest.", "eV": {"r²SCAN+rVV10": 0.68, "HSE06-D3(BJ)": 0.69, "rev-vdW-DF2": 0.7, "RPBE": 0.83, "ωB97M-V": 0.7}, "agreement": "The slab's 4 methods with dispersion agree on the sign, and span 0.02 eV, or 3% of r²SCAN+rVV10's value. RPBE, without dispersion, has the same sign as r²SCAN+rVV10.", "zero_point_term_to_add_eV": {"r²SCAN+rVV10": 0.0}}, {"quantity": "reaction energy to the lowest product found", "definition": "The same equation's energy, to the lowest product of a separate search over sites and conformers, which a learned potential proposed and DFT relaxed. No path to that product was calculated. This case's series take this value. Its route or site, before it relaxed: towards a Hf atom bonded to six O, with the Hf brought to an O atom bonded to three Hf. In it Hf91 is bonded to O103, O87, O101, O79, O70 and Cl113; O94 is bonded to Hf109 and Hf89; Hf109 is bonded to O94, O107, O104, Cl111 and Cl112; Cl113 is bonded to Hf91. It's the lower of the two in r²SCAN+rVV10, but in ωB97M-V the product of the plain reaction energy lies lower.", "eV": {"r²SCAN+rVV10": 0.6, "HSE06-D3(BJ)": 0.55, "rev-vdW-DF2": 0.58, "RPBE": 0.39, "ωB97M-V": 0.73}, "agreement": "The slab's 4 methods with dispersion agree on the sign, and span 0.18 eV, or 30% of r²SCAN+rVV10's value. RPBE, without dispersion, has the same sign as r²SCAN+rVV10."}], "rate_constants": {"about": "log₁₀ of rates in s⁻¹ over one saddle at one site, by harmonic transition-state theory. Each takes its method's energies, and r²SCAN+rVV10's quantum vibrations of the atoms that the zero-point terms cover, with those under 50 cm⁻¹ raised to that. The spread is that of the methods with dispersion. It isn't the whole error, since tunnelling, other paths, anharmonic motion and the other atoms' entropy are left out. None is given where a barrier is too low for the theory, or from a molecule that the method binds by under 3kT. They haven't been checked against measurements, and aren't rates of growth or etching.", "tables": [{"of": "From the surface before the step over the saddle.", "rates": [{"celsius": 100, "log10_per_second": {"r²SCAN+rVV10": 2.0, "HSE06-D3(BJ)": 1.7, "rev-vdW-DF2": 2.1, "RPBE": 1.2, "ωB97M-V": 1.7}, "spread_in_decades": 0.4}, {"celsius": 200, "log10_per_second": {"r²SCAN+rVV10": 4.2, "HSE06-D3(BJ)": 4.0, "rev-vdW-DF2": 4.3, "RPBE": 3.6, "ωB97M-V": 4.0}, "spread_in_decades": 0.3}, {"celsius": 300, "log10_per_second": {"r²SCAN+rVV10": 5.7, "HSE06-D3(BJ)": 5.5, "rev-vdW-DF2": 5.7, "RPBE": 5.2, "ωB97M-V": 5.5}, "spread_in_decades": 0.2}, {"celsius": 400, "log10_per_second": {"r²SCAN+rVV10": 6.7, "HSE06-D3(BJ)": 6.5, "rev-vdW-DF2": 6.8, "RPBE": 6.3, "ωB97M-V": 6.5}, "spread_in_decades": 0.3}]}, {"of": "Backwards from the path's end over the saddle.", "rates": [{"celsius": 100, "log10_per_second": {"r²SCAN+rVV10": 11.1, "HSE06-D3(BJ)": 11.0, "rev-vdW-DF2": 11.5, "RPBE": null, "ωB97M-V": 11.1}, "spread_in_decades": 0.5}, {"celsius": 200, "log10_per_second": {"r²SCAN+rVV10": 11.4, "HSE06-D3(BJ)": 11.4, "rev-vdW-DF2": 11.7, "RPBE": null, "ωB97M-V": 11.4}, "spread_in_decades": 0.3}, {"celsius": 300, "log10_per_second": {"r²SCAN+rVV10": 11.6, "HSE06-D3(BJ)": 11.6, "rev-vdW-DF2": 11.9, "RPBE": null, "ωB97M-V": 11.6}, "spread_in_decades": 0.3}, {"celsius": 400, "log10_per_second": {"r²SCAN+rVV10": 11.8, "HSE06-D3(BJ)": 11.7, "rev-vdW-DF2": 12.0, "RPBE": null, "ωB97M-V": 11.8}, "spread_in_decades": 0.3}]}]}, "states": {"about": "All of these are r²SCAN+rVV10's, unless a key names another method. An atom's number is its place in the cell, and a bonded neighbour is any atom within about 1.3 times the sum of the covalent radii, which at a saddle can be a mere contact. Energies count from the surface before the step, with any arriving gas far away. An imaginary wavenumber is from DFT's curvature along a direction that the optimiser's model gave, so its size is a lower limit. A slab's gap and edges are those of the whole thin slab at its k-points, surface states and underside included, so they aren't the material's own. The dipole is the whole cell's, and is positive where its positive end is on top.", "in_order": [{"state": "the surface before the step", "is": "a minimum", "energy_eV": 0.0, "lengths_Å": {"Cl112–Hf98": 4.37, "Hf109–Cl112": 2.52, "Hf109–O94": 3.93}, "bonded_neighbours_Å": {"O94": "Hf89 2.07, Hf97 2.09, Hf91 2.15", "Hf98": "O108 1.93, O74 1.97, O95 2.11, O101 2.19, O77 2.30, O104 2.53", "Hf109": "O107 1.97, O104 2.01, Cl111 2.32, Cl113 2.48, Cl112 2.52", "Cl112": "Hf109 2.52, Hf92 2.70"}, "bader_charges_e": {"O94": -1.33, "Hf98": 2.67, "Hf109": 2.51, "Cl112": -0.68}, "gap_eV": {"r²SCAN+rVV10": 4.22, "HSE06-D3(BJ)": 5.23}, "band_edges_from_the_vacuum_eV": {"r²SCAN+rVV10": {"highest_filled": -7.35, "lowest_empty": -3.13}, "HSE06-D3(BJ)": {"highest_filled": -8.0, "lowest_empty": -2.77}}, "dipole_e_Å": -0.37}, {"state": "the path's start", "is": "a minimum", "energy_eV": 0.23, "lengths_Å": {"Cl112–Hf98": 3.3, "Hf109–Cl112": 2.64, "Hf109–O94": 3.98}, "other_bonds_since_the_reactants": "Hf88–Cl112 formed, and Hf92–Cl112 parted"}, {"state": "the saddle", "is": "a saddle", "energy_eV": 0.79, "lengths_Å": {"Cl112–Hf98": 2.81, "Hf109–Cl112": 3.75, "Hf109–O94": 2.71}, "angles_deg": {"Hf109–Cl112–Hf98": 105}, "imaginary_wavenumber_per_cm": 65, "bonded_neighbours_Å": {"O94": "Hf89 2.09, Hf97 2.23, Hf91 2.36, Hf109 2.71", "Hf98": "O108 1.92, O74 1.98, O101 2.13, O95 2.14, O77 2.29, Cl112 2.81", "Hf109": "O104 1.92, O107 1.94, O94 2.71, Cl111 2.32, Cl113 2.45", "Cl112": "Hf88 2.68, Hf98 2.81, Hf83 3.16"}, "bader_charges_e": {"O94": -1.39, "Hf98": 2.66, "Hf109": 2.5, "Cl112": -0.73}, "gap_eV": {"r²SCAN+rVV10": 4.07, "HSE06-D3(BJ)": 5.13}, "dipole_e_Å": -0.44, "other_bonds_since_the_reactants": "Hf83–Cl112 and Hf88–Cl112 formed, and Hf92–Cl112 and Hf98–O104 parted"}, {"state": "the path's end", "is": "a minimum", "energy_eV": 0.68, "lengths_Å": {"Cl112–Hf98": 2.78, "Hf109–Cl112": 3.88, "Hf109–O94": 2.16}, "bonded_neighbours_Å": {"O94": "Hf89 2.14, Hf109 2.16, Hf97 2.33, Hf91 2.65", "Hf98": "O108 1.92, O74 1.98, O95 2.12, O101 2.14, O77 2.29, Cl112 2.78", "Hf109": "O104 1.96, O107 1.98, O94 2.16, Cl111 2.34, Cl113 2.52", "Cl112": "Hf88 2.70, Hf98 2.78, Hf83 3.05"}, "bader_charges_e": {"O94": -1.39, "Hf98": 2.66, "Hf109": 2.53, "Cl112": -0.72}, "gap_eV": {"r²SCAN+rVV10": 4.1, "HSE06-D3(BJ)": 5.18}, "dipole_e_Å": -0.58, "other_bonds_since_the_reactants": "Hf83–Cl112 and Hf88–Cl112 formed, and Hf91–O94, Hf92–Cl112 and Hf98–O104 parted"}]}, "structures": {"about": "Positions in Å of the reacting groups and the atoms that hold them, with the vacuum along +z. The slab is periodic in its plane, so two bonded atoms may be printed a cell apart. The minima and saddles are r²SCAN+rVV10's.", "the path's start": "O74 10.98 -4.69 12.31; O77 8.27 -3.63 12.69; Hf83 7.04 -1.92 13.10; Hf88 7.01 -5.29 13.41; Hf89 7.62 1.98 13.39; Hf91 4.51 3.20 13.58; O94 5.69 1.37 13.74; O95 11.18 -2.16 13.87; Hf97 4.28 -0.20 13.86; Hf98 10.13 -4.01 13.94; O101 8.97 -5.81 14.10; O104 8.69 -1.60 14.64; O107 5.95 -1.19 14.89; O108 11.66 -4.79 14.79; Hf109 7.40 -1.31 16.12; Cl111 7.22 -1.62 18.45; Cl112 7.45 -3.94 15.87; Cl113 7.65 1.11 16.19", "the saddle": "O74 11.00 -4.66 12.30; O77 8.30 -3.58 12.68; Hf83 7.02 -1.92 13.21; Hf88 7.03 -5.28 13.42; Hf89 7.67 2.03 13.33; Hf91 4.54 3.20 13.57; O94 5.85 1.30 14.06; O95 11.08 -2.15 13.93; Hf97 4.25 -0.24 13.86; Hf98 10.12 -4.06 13.98; O101 9.03 -5.89 14.01; O104 8.57 -1.05 14.88; O107 5.85 -1.18 14.90; O108 11.68 -4.84 14.79; Hf109 7.18 -0.19 15.89; Cl111 7.11 -0.98 18.06; Cl112 7.81 -3.87 15.56; Cl113 7.73 2.18 16.19", "the path's end": "O74 10.99 -4.67 12.31; O77 8.30 -3.57 12.67; Hf83 7.01 -1.91 13.24; Hf88 7.02 -5.26 13.40; Hf89 7.72 2.03 13.34; Hf91 4.52 3.26 13.56; O94 6.00 1.19 14.29; O95 11.08 -2.15 13.95; Hf97 4.24 -0.29 13.89; Hf98 10.12 -4.05 13.98; O101 9.00 -5.86 14.04; O104 8.50 -0.92 14.90; O107 5.82 -1.26 14.89; O108 11.67 -4.87 14.79; Hf109 7.03 0.02 15.79; Cl111 6.59 -0.44 18.03; Cl112 7.82 -3.77 15.52; Cl113 7.95 2.35 16.08"}, "notes_on_the_results": {"doubts": ["DFT reached a form of the surface 0.33 eV below the one that it began from, and energies count from the lower. A state that doesn't share that form may be too high by about as much."]}, "run_times": ["search for the lowest product with the learned potential PET-MAD and D3(BJ), 2 runs (113 atoms): 384 to 445 s each on 16 vCPUs (AMD EPYC, Intel Xeon).", "first guesses at the step's saddles with the learned potential PET-MAD and D3(BJ), 2 runs (113 atoms): 303 to 515 s each on 16 vCPUs (AMD EPYC).", "relaxations with a learned potential, and not DFT, 2 runs (113 atoms): 25 to 62 s each on one shared H100.", "checks of the proposed structures with the learned potential PET-MAD and D3(BJ), 3 runs (113 atoms): 32 to 171 s each on 8 vCPUs (AMD EPYC).", "r²SCAN+rVV10 relaxation in our DFT code, with the learned potential PET-MAD choosing the steps, 12 runs (108 to 113 atoms): 39 to 381 s each on 16 vCPUs (AMD EPYC, AMD EPYC 9755, Intel Xeon).", "r²SCAN+rVV10 single point in our DFT code, with a search for lower electronic states, 15 runs (108 to 113 atoms): 92 to 756 s each on 16 vCPUs (AMD EPYC, AMD EPYC 9755, Intel Xeon).", "r²SCAN+rVV10 relaxation of a molecule in our DFT code, with the learned potential PET-MAD choosing the steps (5 atoms): 17 s on 8 vCPUs (AMD EPYC).", "r²SCAN+rVV10 single point of a molecule in our DFT code, with a search for lower electronic states (5 atoms): 31 s on 8 vCPUs (AMD EPYC).", "search for the step's paths with the learned potential PET-MAD and D3(BJ) (113 atoms): 2,374 s on 16 vCPUs (Intel Xeon).", "searches for saddles and their ends with a learned potential, and not DFT, 3 runs (113 atoms): 28 to 250 s each on one shared H100.", "turning groups about their bonds, with no energies: 1 s on 4 vCPUs (AMD EPYC).", "r²SCAN+rVV10 search for saddles and their ends in our DFT code, with the learned potential PET-MAD choosing the steps (113 atoms): 3,326 s on 16 vCPUs (Intel Xeon).", "rev-vdW-DF2 single point in our DFT code, with a search for lower electronic states, 2 runs (113 atoms): 111 to 161 s each on 16 vCPUs (AMD EPYC 9755, Intel Xeon).", "RPBE single point in our DFT code, with a search for lower electronic states, 2 runs (113 atoms): 79 to 181 s each on 16 vCPUs (AMD EPYC 9755, Intel Xeon).", "HSE06-D3(BJ) single point in our DFT code, with a search for lower electronic states (113 atoms): 550 s on 16 vCPUs (AMD EPYC).", "ωB97M-V single point in our DFT code, with a search for lower electronic states (113 atoms): 2,355 s on 16 vCPUs (AMD EPYC).", "HSE06-D3(BJ) single point in our DFT code, with a search for lower electronic states (113 atoms): 20 s on one H100.", "ωB97M-V single point in our DFT code, with a search for lower electronic states (113 atoms): 51 s on one H100.", "rev-vdW-DF2 single points on 2 structures in our DFT code, with a search for lower electronic states (113 atoms): 94 s on 16 vCPUs (AMD EPYC).", "RPBE single points on 2 structures in our DFT code, with a search for lower electronic states (113 atoms): 81 s on 16 vCPUs (AMD EPYC).", "HSE06-D3(BJ) single points on 2 structures in our DFT code, with a search for lower electronic states (113 atoms): 44 s on one H100.", "ωB97M-V single points on 2 structures in our DFT code, with a search for lower electronic states (113 atoms): 106 s on one H100.", "r²SCAN+rVV10 force constants by finite differences in our DFT code, 3 runs (113 atoms): 845 to 2,925 s each on 16 vCPUs (AMD EPYC, AMD EPYC 9755)."]}